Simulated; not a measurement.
{"formula": "V5Al8", "space_group": "Fmm2", "property": "electric field gradients and quadrupole couplings", "method": {"name": "r²SCAN", "program": "dft", "known_error": "In our tests on 74 crystals, none a known magnet or with a U, 83 quadrupole couplings lay typically 10% from the measured ones, but small ones can be far off, and in four salts with nearly degenerate d orbitals Fe's Mössbauer splittings were mostly 1.6 to 3 times too large."}, "notes": ["The gradients are for atoms at rest. Vzz is the tensor's principal value of largest size. A coupling is the size of eQVzz/h, for the isotope's tabulated quadrupole moment Q (Stone, IAEA, INDC(NDS)-0833, 2021). A site's number counts its element's sites in the structure's order.", "The gradients are those of the magnetic state, whose order, uneven filling of the orbitals or slight distortion can give a site a gradient or an asymmetry that the structure's symmetry forbids. Where it makes a site's atoms differ, the largest is given. An NQR line leaves out the hyperfine field of that order, which would split it.", "The remaining notes are on the crystal's structure and ground state.", "r²SCAN can give a metal moments that are too large, or that the real one lacks, and can choose the wrong order.", "r²SCAN's large moments on V made several metals' volumes over 5% too large in our tests."], "caution": "The crystal's structure or ground state is in some doubt; see the notes after the results.", "structure": {"cell": {"a": 12.947, "b": 13.142, "c": 9.233}, "sites": [["V", "4a", 0, 0, 0], ["V", "4a", 0, 0, 0.3016], ["V", "8c", 0, 0.168, 0.4828], ["V", "8d", 0.1766, 0, 0.83], ["V", "16e", 0.1808, 0.1741, 0.6452], ["Al", "8c", 0, 0.1063, 0.7574], ["Al", "8c", 0, 0.1927, 0.1894], ["Al", "8d", 0.1119, 0, 0.5408], ["Al", "8d", 0.179, 0, 0.1297], ["Al", "16e", 0.1325, 0.1715, 0.9653], ["Al", "16e", 0.1715, 0.1488, 0.336]], "relaxed_in": "r²SCAN", "starting_structure": "a calculated one from the Materials Project"}, "values": {"sites": {"V1": {"Vzz_1e21_V_per_m2": 5.0, "asymmetry": 0.36, "isotope": "51V", "quadrupole_coupling_size_MHz": 6.28, "highest_NQR_line_MHz": 1.33}, "V2": {"Vzz_1e21_V_per_m2": 4.62, "asymmetry": 0.41, "isotope": "51V", "quadrupole_coupling_size_MHz": 5.81, "highest_NQR_line_MHz": 1.22}, "V3": {"Vzz_1e21_V_per_m2": 2.19, "asymmetry": 0.13, "isotope": "51V", "quadrupole_coupling_size_MHz": 2.75, "highest_NQR_line_MHz": 0.589}, "V4": {"Vzz_1e21_V_per_m2": 4.08, "asymmetry": 0.37, "isotope": "51V", "quadrupole_coupling_size_MHz": 5.14, "highest_NQR_line_MHz": 1.09}, "V5": {"Vzz_1e21_V_per_m2": 5.52, "asymmetry": 0.49, "isotope": "51V", "quadrupole_coupling_size_MHz": 6.94, "highest_NQR_line_MHz": 1.45}, "Al1": {"Vzz_1e21_V_per_m2": 3.57, "asymmetry": 0.37, "Vzz_axis": "at 89° to its shortest bond (to V)", "isotope": "27Al", "quadrupole_coupling_size_MHz": 12.7, "highest_NQR_line_MHz": 3.7}, "Al2": {"Vzz_1e21_V_per_m2": -2.93, "asymmetry": 0.16, "Vzz_axis": "towards a neighbouring V", "isotope": "27Al", "quadrupole_coupling_size_MHz": 10.4, "highest_NQR_line_MHz": 3.1}, "Al3": {"Vzz_1e21_V_per_m2": 3.72, "asymmetry": 0.19, "Vzz_axis": "at 85° to its shortest bond (to V)", "isotope": "27Al", "quadrupole_coupling_size_MHz": 13.2, "highest_NQR_line_MHz": 3.93}, "Al4": {"Vzz_1e21_V_per_m2": -2.5, "asymmetry": 0.66, "Vzz_axis": "towards a neighbouring V", "isotope": "27Al", "quadrupole_coupling_size_MHz": 8.85, "highest_NQR_line_MHz": 2.48}, "Al5": {"Vzz_1e21_V_per_m2": -2.92, "asymmetry": 0.41, "Vzz_axis": "towards a neighbouring V", "isotope": "27Al", "quadrupole_coupling_size_MHz": 10.3, "highest_NQR_line_MHz": 3.01}, "Al6": {"Vzz_1e21_V_per_m2": -2.89, "asymmetry": 0.56, "Vzz_axis": "towards a neighbouring V", "isotope": "27Al", "quadrupole_coupling_size_MHz": 10.3, "highest_NQR_line_MHz": 2.92}}}, "ground_state": {"method": "r²SCAN", "program": "dft", "energy_above_hull_meV_per_atom": 44, "magnetic_order": "antiferromagnetic"}, "notes_on_the_results": {"notes": ["By Löwdin's projections, Al1's p orbital along the axis of Vzz holds 0.63 electrons, and the two across it 0.87 each on average; Al2's p orbital along the axis of Vzz holds 0.89 electrons, and the two across it 0.74 each on average; Al3's p orbital along the axis of Vzz holds 0.64 electrons, and the two across it 0.86 each on average. These counts move charge from anions to cations, so they compare only between sites with like neighbours, and to about 0.03 electron. In our tests such counts followed large changes of a gradient, but not always those of about 10%.", "At V1, V2, V3, V4 and V5, a coarser mesh of k-points may change the gradient by up to a quarter, or by 0.04 × 10²¹ V/m² where it is small.", "The remaining notes are on the crystal's structure and ground state.", "The crystal's relaxation began in space group I-43m with 26 atoms in the primitive cell, and didn't keep that symmetry.", "Learned potentials relaxed some other structures of this formula and put them higher, and DFT didn't calculate them, so one may still be lower.", "A non-collinear magnetic order, of which none was calculated, is likely to be lower."]}, "run_times": {"this_property": ["r²SCAN single point with electric field gradients, 2 runs (52 atoms, spin-polarised): 4.2 min (144 k-points) and 5.0 min (96 k-points) on 16 vCPUs.", "r²SCAN single point (52 atoms, 144 k-points, spin-polarised): 3.6 min on 16 vCPUs (AMD EPYC).", "Together these used 3.4 vCPU-hours."]}}